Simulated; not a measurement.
{"formula": "Ra2LaCu2CoO7", "space_group": "Pmmm", "property": "Bader charges", "method": {"name": "r²SCAN+U (U = 3 eV on Cu and 2.3 eV on Co), with Bader's analysis of the density", "program": "our DFT code", "known_error": "In our tests on over 100 crystals, our DFT code's and VASP's mean charges of an element differed by 0.01 e in the median, and by about 0.3 e at most, in perchlorates, where our DFT code's match a calculation with all the electrons."}, "notes": ["Sites are numbered by element in the order of the structure's list, and are given only where an element's atoms differ by 0.05 e or more.", "A Bader charge is not an oxidation state: in a salt it's usually smaller, and in an alloy it also counts how the atoms share the space.", "Our own script averages the atoms' charges, and gives any maximum of the density on a bond between two like atoms of a non-metal or metalloid to those atoms.", "The values leave out spin–orbit coupling.", "The remaining notes are on the crystal's structure and ground state.", "One compound that might be among its lowest competing phases, Ra₈Co₇O₂₁ (structure by analogy, space group Fdd2, with 72 atoms in its primitive cell), went uncalculated, so the energy above the hull may be too low.", "Nearly all the compounds of Ra from which the hull is built are copies of like elements' compounds, so a missing competing phase is likelier than usual.", "In our tests on ten oxides and oxychlorides of divalent Cu, the gap in r²SCAN with a U missed measured ones by 0.4 eV on average, and was from 1.0 too narrow to 0.4 too wide.", "r²SCAN+U can choose the wrong magnetic order, or give one to a crystal that really has none.", "Where Cu is beyond divalent, the gap and the moments can be false: r²SCAN with a U gave both to LaCuO₃, whose films are paramagnetic metals (Wang et al., arXiv:2504.07369, 2025)."], "values": {"mean_charges_e": {"Ra": 1.6, "La": 2.12, "Cu": 1.09, "Co": 1.32, "O": -1.26}, "charges_of_unlike_sites_e": {"O1": -1.22, "O2": -1.28, "O3": -1.27, "O4": -1.25}, "mean_basin_volumes_Å3": {"Ra": 25.0, "La": 17.0, "Cu": 10.5, "Co": 12.4, "O": 12.6}}, "structure": {"cell": {"a": 3.965, "b": 3.936, "c": 12.092}, "sites": [["Ra", "2q", 0, 0, 0.3168], ["La", "1a", 0, 0, 0], ["Cu", "2t", 0.5, 0.5, 0.1457], ["Co", "1h", 0.5, 0.5, 0.5], ["O", "1d", 0.5, 0, 0.5], ["O", "2r", 0, 0.5, 0.1305], ["O", "2s", 0.5, 0, 0.1285], ["O", "2t", 0.5, 0.5, 0.3519]], "relaxed_in": "r²SCAN+U (U = 3 eV on Cu and 2.3 eV on Co)", "starting_structure": "a guess, made by putting other elements into another crystal's structure, with its cell estimated from like compounds, by learned potentials and a fit to DFT's volumes"}, "ground_state": {"method": "r²SCAN+U", "program": "our DFT code", "energy_above_hull_meV_per_atom": 29, "magnetic_order": "antiferromagnetic"}, "run_times": {"this_property": ["Our DFT code, r²SCAN+U single point with Bader charges (26 atoms, 100 k-points, spin-polarised): 49 s on 16 vCPUs (Intel Xeon)."]}}